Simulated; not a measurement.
{"formula": "NH4B3H8", "space_group": "Cmcm", "property": "band gap", "method": {"name": "HSE06, without phonons or spin–orbit coupling, but for the values that name the coupling", "program": "dft", "known_error": "In our tests on crystals of molecules or rare-gas atoms, HSE06's gap was 2 to 4.6 eV narrower than our G₀W₀'s and 3.8 narrower than one measured band gap, though 0.3 above one edge of absorption."}, "notes": ["HSE06's band edges were sought on its k-mesh, at points where the ground state's bands lie at or near their edges, and where its own levels pointed to a narrower gap. So a place that symmetry doesn't fix is usually taken from those bands, and is only rough.", "Coordinates of k are in the reciprocal axes of the conventional cell."], "structure": {"cell": {"a": 6.782, "b": 8.241, "c": 8.245}, "sites": [["N", "4c", 0, 0.199, 0.25], ["H", "8f", 0, 0.1282, 0.1479], ["H", "8f", 0, 0.3394, 0.578], ["H", "8g", 0.1234, 0.2709, 0.25], ["H", "8g", 0.1494, 0.5361, 0.25], ["H", "16h", 0.1501, 0.1396, 0.5902], ["B", "4c", 0, 0.6142, 0.25], ["B", "8f", 0, 0.2, 0.6411]], "relaxed_in": "r²SCAN+rVV10", "starting_structure": "a measured one from the Crystallography Open Database"}, "values": {"band_gap_eV": 6.76, "gap_type": "indirect", "valence_top_at": "zone-boundary point k = (0.5, 0.5, 0.5)", "conduction_bottom_at": "near k = (0, 1, 0.44)", "least_direct_gap_eV": 6.94, "least_direct_gap_at": "zone-boundary point k = (0, 1, 0)", "band_gap_with_spin_orbit_eV": 6.76}, "ground_state": {"method": "r²SCAN+rVV10", "program": "dft", "energy_above_hull_meV_per_atom": 58, "band_gap_eV": 5.88, "magnetic_order": "none"}, "notes_on_the_results": {"notes": ["Spin–orbit coupling doesn't change the gap in r²SCAN on this structure, and so is taken not to change HSE06's.", "The remaining notes are on the crystal's structure and ground state.", "Its volume ends 7% smaller than in the measured structure from which it began. The calculation leaves out thermal and zero-point expansion."]}, "run_times": {"this_property": ["HSE06 single point with band energies (32 atoms, 32 k-points, bands at 2 k-points): 12 s on 16 vCPUs (AMD EPYC).", "r²SCAN single point (32 atoms, 48 k-points): 6 s on 4 vCPUs (AMD EPYC).", "r²SCAN single point (32 atoms, 192 k-points): 6 s on 16 vCPUs (AMD EPYC).", "r²SCAN single point with band energies, 2 runs (32 atoms, 48 k-points): 5 s (bands at 70 k-points) and 8 s (bands at 37 k-points) on 16 vCPUs.", "r²SCAN single point with band energies, 2 runs (32 atoms, 48 k-points): 7 s (bands at 9 k-points) and 8 s (bands at 18 k-points) on 4 vCPUs (AMD EPYC).", "r²SCAN+SOC single point with band energies (32 atoms, 48 k-points, with a search for the band edges over many further k-points): 9 s on 16 vCPUs (AMD EPYC).", "Together these used 12 vCPU-minutes.", "Of these, the runs added for a study of the band edges with spin–orbit coupling (methods run: r²SCAN, r²SCAN+SOC) used 8.9 vCPU-minutes.", "A calculation may also rest on runs that weren't added for it."]}}